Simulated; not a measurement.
{"formula": "K2NaNiF6", "space_group": "I4/mmm", "property": "dielectric response", "method": {"name": "r²SCAN+U (U = 2.4 eV on Ni) finite displacements for the vibrations and the Born charges, by forces and Berry phases, and HSE06 perturbation theory for the electronic permittivity, at 0 K, in its magnetic order", "program": "dft", "known_error": "In our tests of this method on magnetic insulators in which HSE06 gave a value, most of them with a U, the electronic permittivity was typically 5% from the measured one (12 crystals, whose mean errors reached 10%), and the static one typically 7% (15, many measured at room temperature, whose mean errors reached 21%)."}, "notes": ["Perturbation theory here doesn't take r²SCAN with spin, so the electronic permittivity is HSE06's, on the same structure.", "The indices and the reflectance, at normal incidence, hold well below the gap and above the vibrations, and the polarisability is by Clausius and Mossotti's relation. A single permittivity is a mean over directions, and the single index and the reflectance follow from the mean electronic permittivity. The principal indices are listed lowest first, and the birefringence is their spread.", "Tensors have x along a and y in the plane of a and b, and a Born tensor is that of the atom at its site's listed position, with a row for each direction of the field. An element's sites are numbered in the structure's order.", "The listed frequencies are harmonic, at Γ and transverse, with each degenerate set given once. Stability away from Γ wasn't calculated.", "The remaining notes are on the crystal's structure and ground state.", "In our tests on five chlorides and bromides, the gap in r²SCAN with a U was up to 1.5 eV too narrow. We have tested no fluoride, whose gap may be several eV too narrow.", "r²SCAN+U can choose the wrong magnetic order, or give one to a crystal that really has none.", "With a U, an order of the d orbitals can distort a crystal far more than it really does."], "caution": "Some of these results are doubtful; see the notes after them.", "values": {"static_permittivity": 6.17, "electronic_permittivity": 2.18, "ionic_permittivity": 3.99, "refractive_index": 1.48, "principal_refractive_indices": [1.468, 1.468, 1.494], "birefringence": 0.026, "reflectance_below_the_gap": 0.037, "electronic_polarisability_Å3_per_formula_unit": 9.15, "static_permittivity_tensor": [[6.06, 0, 0], [0, 6.06, 0], [0, 0, 6.39]], "electronic_permittivity_tensor": [[2.15, 0, 0], [0, 2.15, 0], [0, 0, 2.23]], "born_charges_e": [{"site": "K", "mean": 1.17, "tensor": [[1.16, 0, 0], [0, 1.16, 0], [0, 0, 1.19]]}, {"site": "Na", "mean": 1.23, "tensor": [[1.2, 0, 0], [0, 1.2, 0], [0, 0, 1.29]]}, {"site": "Ni", "mean": 2.21, "tensor": [[2.17, 0, 0], [0, 2.17, 0], [0, 0, 2.28]]}, {"site": "F1", "mean": -0.88, "tensor": [[-0.56, 0, 0], [0, -0.56, 0], [0, 0, -1.5]]}, {"site": "F2", "mean": -1.01, "tensor": [[-1.14, -0.31, 0], [-0.31, -1.14, 0], [0, 0, -0.74]]}], "infrared_active_frequencies_cm-1": [119, 123, 202, 234, 242, 308, 333, 491, 639], "permittivity_that_each_adds": [1.0, 1.8, 0.17, 0.29, 0.3, 0.0, 0.01, 0.32, 0.1], "other_optical_frequencies_cm-1": [44, 57, 122, 125, 131, 195, 249, 269, 477, 574], "highest_polar_longitudinal_frequency_cm-1": 685}, "structure": {"cell": {"a": 5.828, "c": 7.991}, "sites": [["K", "4d", 0, 0.5, 0.25], ["Na", "2a", 0, 0, 0], ["Ni", "2b", 0, 0, 0.5], ["F", "4e", 0, 0, 0.2771], ["F", "8h", 0.2675, 0.2675, 0]], "relaxed_in": "r²SCAN+U (U = 2.4 eV on Ni)", "starting_structure": "a calculated one from the Materials Project"}, "ground_state": {"method": "r²SCAN+U", "program": "dft", "energy_above_hull_meV_per_atom": 0, "magnetic_order": "ferromagnetic", "kind_of_order_is_decided_in_this_method": false}, "notes_on_the_results": {"notes": ["Of the 3.99 that the ions add to the mean permittivity, 1.80 comes from the vibration at 123 cm⁻¹ (kinetic energy 71% K and 19% F), 1.00 from that at 119 cm⁻¹ (71% K and 19% F) and 0.32 from that at 491 cm⁻¹ (64% F and 35% Ni). The polar vibrations' mean frequency, weighted by what each adds and taken over inverse squares, is 139 cm⁻¹.", "The lowest optical vibration's kinetic energy is 100% F, and the highest one's 60% F and 40% Ni.", "Where the gap without exact exchange is narrow or closed, as it is here, HSE06's electronic permittivity can be far off.", "The structure's symmetry forbids piezoelectricity.", "For comparison, the crystal was relaxed again and calculated wholly in PBEsol, with a U of 6.2 eV on Ni. Its volume there is 1.3% larger. Its gap on the k-mesh is then 1.00 eV. That gives a mean electronic permittivity of 2.42 and a static one of 7.74, with the lowest vibration at 16i cm⁻¹. That relaxation, and any run in PBEsol with phonons or Berry phases, count in this record's times, but not in its values.", "The remaining notes are on the crystal's structure and ground state.", "The crystal's relaxation began in space group Fm-3m with 10 atoms in the primitive cell, and didn't keep that symmetry.", "The magnetic order is undecided, since the lowest states are too close to rank with confidence.", "The gap depends on the order: in r²SCAN+U and on the same k-points, another state, with opposed spins and no net moment, has a gap that is 0.23 eV wider."]}, "run_times": {"this_property": ["r²SCAN+U finite-difference Γ-point phonons with their ground state (10 atoms, 192 k-points, spin-polarised): 1.8 min on 16 vCPUs (AMD EPYC).", "r²SCAN+U single point with Berry-phase polarisation, 10 runs (10 atoms, 7×7×7 k-mesh, spin-polarised): 14 to 33 s each on 4 vCPUs (AMD EPYC), summing to 4.2 min.", "r²SCAN+U single point with Berry-phase polarisation, 3 runs (10 atoms, 7×7×7 k-mesh, spin-polarised): 24 to 26 s each on 16 vCPUs (AMD EPYC), summing to 75 s.", "HSE06 single point (10 atoms, 75 k-points, spin-polarised): 52 s on 16 vCPUs (AMD EPYC).", "HSE06 DFPT permittivity and Born charges with their ground state (10 atoms, 75 k-points, further k-points of its own for the field's response, spin-polarised): 97 s on 32 vCPUs (AMD EPYC).", "PBEsol+U single point, 5 runs (10 atoms, spin-polarised): from 6 s (75 k-points, light settings) to 19 s (7×7×7 k-mesh) on 4 vCPUs (AMD EPYC), summing to 49 s.", "PBEsol+U search for the lowest filling of the orbitals, 2 runs (10 atoms, 16 k-points, spin-polarised, light settings): 3 to 14 s each on 4 vCPUs (AMD EPYC).", "PBEsol+U relaxation (10 atoms, 75 k-points, spin-polarised, 7 steps): 15 s on 4 vCPUs (AMD EPYC).", "PBEsol+U single point with band energies, 3 runs (10 atoms, 7×7×7 k-mesh, spin-polarised): from 14 s (bands at 14 k-points) to 17 s (bands at 6 k-points) on 4 vCPUs (AMD EPYC), summing to 46 s.", "PBEsol+U DFPT Γ-point phonons, permittivity and Born charges with their ground state (10 atoms, 192 k-points, further k-points of its own for the field's response, spin-polarised): 52 s on 16 vCPUs (AMD EPYC).", "Together these used 2.5 vCPU-hours."]}}